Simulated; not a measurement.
{"formula": "C8H22Br2Si3", "space_group": "C2/c", "property": "orbital make-up of the electronic states", "method": {"name": "r²SCAN+rVV10, with Löwdin's projections of the states", "program": "our DFT code", "known_error": "In our tests on 61 crystals, our DFT code and VASP agreed within 0.05 eV on a centre and 1 point on a share nine times in ten, but another choice of orbitals often changes a share by 10 to 60% of itself, and typically moves a centre by 0.1 eV, or by 0.3 for an early metal's d and 0.7 for a metal's p."}, "notes": ["Our DFT code projects the states on free atoms' orbitals, made orthogonal by Löwdin's method, and our own script averages over energy, so counts and shares are approximate.", "A shell's centre is the mean energy of the middle 80% of its filled states, over all its element's atoms, and its marks are the means around their 10% and 90% points. Its count includes its share of the bonds, so a formally empty shell has one too.", "Energies are from the valence-band top, and states are counted down to −12 eV, or −17 for Si 3p, C 2p and Br 4p. A shell may have gaps between its marks, so its centre is a mean and needn't be a level. Weight in a distant band can pull a mark far out, and the centre too.", "The shares of the highest filled and the lowest empty state are means over any states that are degenerate with them. Those within 0.3 eV can differ, since a flatter band nearby can outweigh that state.", "The rest of the states lies in shells that aren't named, such as most elements' outer s, or in no orbital, as between the atoms.", "These states are calculated without spin–orbit coupling, which would split Br 4p.", "The remaining notes are on the crystal's structure and ground state.", "In a crystal of molecules, the gap in r²SCAN+rVV10 was typically 35 to 45% narrower than by G₀W₀ in our tests."], "values": {"filled_shells": {"Si 3p": {"electrons_per_atom": 2.2, "centre_eV": null, "lower_mark_eV": null, "upper_mark_eV": -0.1}, "C 2p": {"electrons_per_atom": 3.6, "centre_eV": -3.94, "lower_mark_eV": -5.8, "upper_mark_eV": -1.6}, "H 1s": {"electrons_per_atom": 0.7, "centre_eV": -5.63, "lower_mark_eV": -11.8, "upper_mark_eV": -2.8}, "Br 4p": {"electrons_per_atom": 5.2, "centre_eV": -1.94, "lower_mark_eV": -4.8, "upper_mark_eV": -0.7}}, "shares_within_0.3_eV_of_the_valence_band_top_percent": {"Si 3p": 59, "Br 4p": 15, "C 2p": 15, "H 1s": 7, "the rest": 4}, "shares_within_0.3_eV_of_the_conduction_band_bottom_percent": {"C 2p": 27, "Br 4p": 25, "Si 3p": 14, "H 1s": 5, "the rest": 30}, "shares_of_the_highest_filled_state_percent": {"Si 3p": 62, "C 2p": 16, "Br 4p": 11, "H 1s": 7, "the rest": 4}, "shares_of_the_lowest_empty_state_percent": {"Br 4p": 23, "C 2p": 22, "Si 3p": 17, "H 1s": 7, "the rest": 31}}, "structure": {"cell": {"a": 17.153, "b": 7.749, "c": 11.953, "beta": 109.41}, "sites": [["Si", "4e", 0, 0.227, 0.25], ["Si", "8f", 0.1175, 0.0543, 0.272], ["C", "8f", 0.0105, 0.3744, 0.3801], ["C", "8f", 0.0797, 0.1258, 0.6614], ["C", "8f", 0.1602, 0.034, 0.9263], ["C", "8f", 0.2, 0.1803, 0.237], ["H", "8f", 0.01, 0.3075, 0.4599], ["H", "8f", 0.037, 0.4743, 0.1411], ["H", "8f", 0.0314, 0.202, 0.679], ["H", "8f", 0.0542, 0.073, 0.5718], ["H", "8f", 0.1301, 0.213, 0.6628], ["H", "8f", 0.1136, 0.1049, 0.9517], ["H", "8f", 0.1763, 0.2465, 0.1516], ["H", "8f", 0.1846, 0.0694, 0.4907], ["H", "8f", 0.2106, 0.1238, 0.932], ["H", "8f", 0.2257, 0.2775, 0.3055], ["H", "8f", 0.2501, 0.0947, 0.2343], ["Br", "8f", 0.1171, 0.5002, 0.9279]], "relaxed_in": "r²SCAN+rVV10", "starting_structure": "a measured one from the Crystallography Open Database"}, "ground_state": {"method": "r²SCAN+rVV10", "program": "our DFT code", "energy_above_hull_meV_per_atom": 124, "magnetic_order": "none"}, "notes_on_the_results": {"notes": ["Part of Si 3p lies far down, among the s bands, which pull its lower mark down to −10.8 eV, and can pull its centre too, which comes out at −3.04 eV, so neither is given as a value.", "The remaining notes are on the crystal's structure and ground state.", "Its volume ends 7% smaller than in the measured structure from which it began. The calculation leaves out thermal and zero-point expansion."]}, "run_times": {"this_property": ["Our DFT code, r²SCAN+rVV10 single point with density of states (70 atoms, 48 k-points, 320-point k-mesh for the density of states): 1.9 min on 16 vCPUs (AMD EPYC)."]}}